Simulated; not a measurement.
{"formula": "Nb3V3Ir2", "space_group": "R32", "property": "electric field gradients and quadrupole couplings", "method": {"name": "r²SCAN", "program": "dft", "known_error": "These runs use's own PAW data, which differ from the ground state's."}, "notes": ["The gradients are for atoms at rest. Vzz is the tensor's principal value of largest size. A coupling is the size of eQVzz/h, for the isotope's tabulated quadrupole moment Q (Stone, IAEA, INDC(NDS)-0833, 2021).", "Spin–orbit coupling is left out, which can move the gradients at and beside Ir. In our tests it moved some heavy elements' by next to nothing, and Bi's in Bi₂Se₃ by over half."], "caution": "Some of these results are doubtful; see the notes after them.", "values": {"sites": {"Nb": {"Vzz_1e21_V_per_m2": 9.13, "asymmetry": 0.02, "isotope": "93Nb", "quadrupole_coupling_size_MHz": 70.7, "highest_NQR_line_MHz": 11.8}, "V": {"Vzz_1e21_V_per_m2": 0.26, "asymmetry": 0.79, "isotope": "51V", "quadrupole_coupling_size_MHz": 0.321, "highest_NQR_line_MHz": 0.064}, "Ir": {"Vzz_1e21_V_per_m2": -0.22, "asymmetry": 0.0, "Vzz_axis": "along c", "isotope": "191Ir", "quadrupole_coupling_size_MHz": 4.26, "highest_NQR_line_MHz": 2.13}}}, "structure": {"cell": {"a": 7.019, "c": 8.614}, "sites": [["Nb", "9d", 0.7472, 0, 0], ["V", "9e", 0.2463, 0, 0.5], ["Ir", "6c", 0, 0, 0.2539]], "relaxed_in": "r²SCAN", "starting_structure": "a calculated one from the Materials Project"}, "ground_state": {"method": "r²SCAN", "program": "dft", "energy_above_hull_meV_per_atom": 48, "magnetic_order": "none"}, "notes_on_the_results": {"notes": ["By Löwdin's projections in the DFT code, Ir's d orbitals hold 7.83 electrons, and dxy + dx²−y² − (dxz + dyz)/2 − dz² is 0.00, with z along the axis of Vzz. These counts move charge from anions to cations, so they compare only between sites with like neighbours, and to about 0.03 electron. A positive imbalance makes Vzz more positive, but uneven p orbitals, which aren't counted, often outweigh it.", "The gradient at Ir is less sure than the known error says.", "At Nb and V, a coarser mesh of k-points may change the gradient by up to a quarter, or by 0.04 × 10²¹ V/m² where it is small."]}, "run_times": {"this_property": ["r²SCAN single point with electric field gradients (8 atoms, 3,456 k-points): 4.3 min on 4 vCPUs (Intel Xeon).", "r²SCAN single point with electric field gradients on a coarser k-mesh as a check (8 atoms, 1,458 k-points): 54 s on 4 vCPUs (Intel Xeon).", "r²SCAN single point (8 atoms, 686 k-points): 35 s on 4 vCPUs (AMD EPYC).", "Together these used 23 vCPU-minutes."]}}